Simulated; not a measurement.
{"formula": "Ba3Hf2Se7", "space_group": "Cmmm", "property": "spin–orbit splittings at the band edges", "method": {"name": "r²SCAN with spin–orbit coupling", "program": "dft", "known_error": "In our tests on 11 semiconductors with no atom heavier than tellurium, r²SCAN's split-off energies were typically 5% under the measured ones (in Carrier and Wei, arXiv:cond-mat/0403409), while its gaps are usually too narrow, and its spin splittings have had only one test against measurement (Sakano et al., arXiv:1205.3005)."}, "notes": ["The bands, and so the gap, were made self-consistent with spin–orbit coupling, with no atom moved.", "The crystal has an inversion, which with time reversal keeps every level twofold, so no band's spins are split.", "Coordinates of k are in the reciprocal axes of the conventional cell."], "caution": "The crystal's structure or ground state is in some doubt; see the notes after the results.", "values": {"r²SCAN_gap_without_the_coupling_eV": 0.59, "r²SCAN_gap_with_the_coupling_eV": 0.58, "valence_top_at": "near k = (0.5, 0.5, 0.08)", "conduction_bottom_at": "zone-boundary point k = (0, 1, 0)", "valence_spin_splitting_meV": 0, "valence_spin_splitting_coefficient_α_eV_Å": 0, "conduction_spin_splitting_meV": 0, "conduction_spin_splitting_coefficient_α_eV_Å": 0}, "structure": {"cell": {"a": 5.245, "b": 26.245, "c": 5.08}, "sites": [["Ba", "2a", 0, 0, 0], ["Ba", "4i", 0, 0.1816, 0], ["Hf", "4j", 0, 0.3968, 0.5], ["Se", "2c", 0.5, 0, 0.5], ["Se", "4i", 0, 0.4008, 0], ["Se", "4j", 0, 0.0956, 0.5], ["Se", "4j", 0, 0.2978, 0.5]], "relaxed_in": "r²SCAN+rVV10", "starting_structure": "a calculated one from the Alexandria database"}, "ground_state": {"method": "r²SCAN+rVV10", "program": "dft", "energy_above_hull_meV_per_atom": 114, "magnetic_order": "none"}, "notes_on_the_results": {"notes": ["Without the coupling, neither edge is a threefold level that lies clear of the other bands, so no split-off energy is given.", "The remaining notes are on the crystal's structure and ground state.", "Another structure of this formula, one from Alexandria in space group I4/mmm, lies 64 meV per atom below the crystal.", "At its size, the gap in r²SCAN+rVV10 is typically 20 to 40% too narrow, by our tests, and can be under half the real one."]}, "run_times": {"this_property": ["r²SCAN single point, 2 runs (12 atoms): 10 s (30 k-points) and 22 s (100 k-points) on 4 vCPUs (AMD EPYC).", "r²SCAN single point with band energies (12 atoms, 60 k-points, bands at 91 k-points): 17 s on 16 vCPUs (AMD EPYC).", "r²SCAN single point with band energies, 2 runs (12 atoms, 60 k-points): 17 s (bands at 17 k-points) and 24 s (bands at 30 k-points) on 4 vCPUs (AMD EPYC).", "r²SCAN+SOC single point with band energies (12 atoms, 40 k-points, with a search for the band edges over many further k-points): 25 s on 16 vCPUs (AMD EPYC).", "Together these used 16 vCPU-minutes."]}}